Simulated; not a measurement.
{"formula": "Ag2O3", "space_group": "Fdd2", "property": "core-level binding energy in X-ray photoemission", "of": {"line": "O 1s"}, "method": {"name": "HSE06 without the valence electrons' spin–orbit coupling, with a core electron taken out of one atom in a supercell of 50 atoms, and the valence electrons relaxed (ΔSCF)", "program": "dft", "known_error": "In our tests without moments, this calculation in HSE06 missed 25 measured lines of B to Ti by 0.45 eV on average, mostly on the low side."}, "notes": ["The hole leaves the supercell charged. The DFT code adds 0.21 eV for its periodic images, with the electrons' permittivity of 8.4 to 13.5 that it gives in r²SCAN.", "Counted from the valence band's top, an energy tells as much of that top as of the atom's charge, and a spectrum that is counted from the Fermi level would lie higher.", "The sites of O are numbered as the structure lists them, and a value without a site is the mean over its atoms.", "The energies are the calculation's own, with no measured line to set their scale. In the supercell, the DFT code's search for a lower state of the electrons was off. Satellites, vibrations and surfaces are left out.", "The remaining notes are on the crystal's structure and ground state.", "In our tests on oxides and fluorides of Cu or Ag that is beyond divalent, the gap in r²SCAN was typically 45 to 65% narrower than HSE06's, which may itself be too wide."], "structure": {"cell": {"a": 10.495, "b": 12.902, "c": 3.695}, "sites": [["Ag", "16b", 0.1175, 0.2035, 0], ["O", "8a", 0, 0, 0.0864], ["O", "16b", 0.0173, 0.3323, 0.1199]], "relaxed_in": "r²SCAN", "starting_structure": "a measured one from the Crystallography Open Database"}, "values": {"binding_energy_from_the_valence_band_top_eV": 526.34, "binding_energy_from_the_valence_band_top_by_site_eV": {"O1": 526.01, "O2": 526.51}, "counted_from": "the valence band's top"}, "ground_state": {"method": "r²SCAN", "program": "dft", "energy_above_hull_meV_per_atom": 86, "magnetic_order": "none"}, "notes_on_the_results": {"notes": ["The same calculation in plain r²SCAN gives a mean of 527.89 eV. Part of that difference is the core's own, and alike in all of the element's crystals."]}, "run_times": {"this_property": ["HSE06 single point (10 atoms, 80 k-points): 19 s on 16 vCPUs (AMD EPYC).", "r²SCAN DFPT permittivity and Born charges with their ground state (10 atoms, 375 k-points, 375-point k-mesh for the density and further k-points of its own for the field's response): 19 s on 16 vCPUs (AMD EPYC).", "pydefect, image-charge correction: 2 s on 4 vCPUs (AMD EPYC).", "HSE06 ΔSCF core-level binding energy from a ground state and a spin-polarised core-hole run, 2 runs (50 atoms, 16 k-points): 12 to 30 min each on 32 vCPUs (AMD EPYC).", "r²SCAN single point (10 atoms, 80 k-points): 10 s on 4 vCPUs (AMD EPYC).", "r²SCAN ΔSCF core-level binding energy from a ground state and a spin-polarised core-hole run, 2 runs (50 atoms, 16 k-points): 1.8 to 2.3 min each on 16 vCPUs (AMD EPYC).", "Together these used 24 vCPU-hours."]}}